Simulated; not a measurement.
{"title": "Diffusion of K through Mo, by vacancies", "series": ["Guests in Mo, on the host's site", "K in elemental metals, on the host's site"], "method": "Plane-wave PAW DFT in our DFT code, in a neutral periodic cell of the ideal crystal, of fixed size, at 0 K, with no zero-point energy or spin–orbit coupling. The learned potential PET-OMat-S 1.0 proposed starting structures, and gives none of the values. r²SCAN relaxed them with quicker settings: a 2×2×2 k-mesh, a smearing of 0.2 eV, coarser grids, larger cores for a host's late metals, and plane waves that fade out around 390 eV. r²SCAN's energies are single points at those structures, on a 5×5×5 mesh (interpolated from a coarser one) with that cutoff at 450 eV and a search for lower electronic and magnetic states, and are extrapolated from a smearing of 0.1 eV to none. PBEsol, RPBE and optB86b-vdW gave single points on the coarse mesh, with spin only where r²SCAN has moments and with those structures stretched to each one's own lattice, and take r²SCAN's correction for the mesh.", "search": "The potential found 3 forms and tried 22 paths between them. r²SCAN then made 4 relaxations, screened the saddles that could matter by single points, and made 2 climbing-image elastic bands, from bent starts. No saddle's vibrations were calculated. The search allows one vacancy, within 5.0 Å of the guest, and at most one host atom on a wrong site, so it leaves out clusters of vacancies. This is diffusion through the perfect lattice, while in a real film grain boundaries are often much faster.", "definitions": "The migration barrier is the highest saddle of the lowest path found on which the guest can travel without end, over the defect's lowest form. The pair has to travel as a whole, so the vacancy must also get round the guest, or leave it and come back. A binding energy is positive where the two attract. The activation energies are the highest saddle over the lone guest on its site, with and without the cost of making the vacancy, and hold at low temperature while few guests are paired. But where a vacancy costs less than the binding energy, most guests on these sites are paired in equilibrium, so the one with equilibrium vacancies counts from the pair, and equals the migration barrier. Clusters aren't allowed for. A guest that prefers another sort of site has to pay that difference too. A removed host atom joins the host. A relaxation volume is by how much the defect would swell a free crystal, and directions are on the conventional cell's three axes.", "known_errors": "Against measurements, the main method's activation energies were 7% off on average (0.23 eV, and at worst 32% too low, for Pt in Pt) for self-diffusion in 9 metals, and 6% off on average (0.22 eV, and at worst 17% too high, for Al in Zr) for 14 solutes in Ni, W, Ti and Zr. Differences between guests in one host were off by 0.28 eV, which is 74% of their mean size, and 10 of the 11 over 0.3 eV had the right sign. That misses our mark for the differences. The barrier wasn't checked apart from the other terms. In tests, a final mesh 1.6 times as dense moved 9 barriers by 0.01 eV on average (0.4% of their size, and 0.03 eV at most), and 21 vacancies' formation energies by 0.03 eV on average (1.4% of their size, and 0.13 eV at most). Cells of twice the size moved 14 barriers by 0.09 eV on average (3.0% of their size, and 0.39 eV at most), and 12 vacancies' formation energies by 0.07 eV on average (2.3% of their size, and 0.29 eV at most). VASP in our DFT code's place moved 7 barriers by 0.01 eV on average (0.3% of their size, and 0.02 eV at most), and 4 vacancies' formation energies by 0.01 eV on average (0.3% of their size, and 0.02 eV at most). The search can miss a lower path or form. Of 53 routes that a test searched again, twice as hard and with other potentials, 4 ended with a saddle or a resting form over 0.1 eV lower, and 2 with one that much higher, by up to 23% of the barrier. Binding energies are less sure in proportion. The denser mesh moved 7 of them by 0.03 eV on average (9% of their size, and 0.06 eV at most), and the larger cells moved 10 by 0.04 eV (10%, and 0.14 eV at most).", "host": {"name": "Mo", "structure": "body-centred cubic", "space_group": "Im-3m (229)", "r²SCAN lattice constants, Å": [3.151, 3.151, 3.151], "r²SCAN bulk modulus, GPa": 273, "supercell": "108 sites, at least 13.37 Å from their images"}, "values": {"migration barrier, eV": {"r²SCAN": 2.12, "PBEsol": 1.93, "RPBE": 1.9, "optB86b-vdW": 1.85}, "vacancy's formation energy, eV": {"r²SCAN": 3.11, "PBEsol": 2.98, "RPBE": 2.79, "optB86b-vdW": 2.9}, "activation energy with equilibrium vacancies, eV": {"r²SCAN": 3.91, "PBEsol": 3.83, "RPBE": 3.51, "optB86b-vdW": 3.69}, "binding energy of the lowest pair, eV": {"r²SCAN": 1.32, "PBEsol": 1.08, "RPBE": 1.18, "optB86b-vdW": 1.06}, "activation energy at a fixed concentration of vacancies, eV": {"r²SCAN": 0.8, "PBEsol": 0.85, "RPBE": 0.72, "optB86b-vdW": 0.79}, "r²SCAN binding energy of a pair 4.46 Å apart, partly with the quicker settings, eV": -0.02, "the path's highest hop that moves the guest": {"in which": "an atom of Mo moves 2.64 Å and the guest moves 1.05 Å", "its top over the lowest pair, eV": {"r²SCAN": 2.12, "PBEsol": 1.93, "RPBE": 1.9, "optB86b-vdW": 1.85}}, "directions": "That barrier is for travel in all three dimensions.", "agreement": "r²SCAN, PBEsol, RPBE and optB86b-vdW put the migration barrier from 1.85 to 2.12 eV, a spread of 13% of r²SCAN's value."}, "rates": {"about": "Each is log₁₀ of a rate in s⁻¹, as ν exp(−E/kT) with that functional's energy. ν is 3.8 THz, the frequency in a sine-shaped well of the limiting hop's r²SCAN height, length and mass. That leaves out the entropy and the number of equivalent hops, which can add two or more decades, and an error of 0.1 eV is 0.75 decades at 400 °C.", "one pair's passages over the highest saddle": {"100 °C": {"r²SCAN": -16.1, "PBEsol": -13.4, "RPBE": -13.1, "optB86b-vdW": -12.4}, "400 °C": {"r²SCAN": -3.3, "PBEsol": -1.8, "RPBE": -1.6, "optB86b-vdW": -1.3}, "800 °C": {"r²SCAN": 2.6, "PBEsol": 3.5, "RPBE": 3.7, "optB86b-vdW": 3.9}}, "one guest atom's, with equilibrium vacancies": {"100 °C": {"r²SCAN": -40.2, "PBEsol": -39.2, "RPBE": -34.8, "optB86b-vdW": -37.2}, "400 °C": {"r²SCAN": -16.7, "PBEsol": -16.1, "RPBE": -13.7, "optB86b-vdW": -15.0}, "800 °C": {"r²SCAN": -5.8, "PBEsol": -5.4, "RPBE": -3.9, "optB86b-vdW": -4.7}}}, "the lowest form, in r²SCAN": {"form": "The guest lies off the sites, 1.08 Å from the nearest. Empty sites: Mo (1.1 Å from the guest), Mo (1.6 Å from the guest).", "guest's nearest atoms' distances, Å": {"Mo": [2.73, 2.73, 2.73, 2.82, 2.82, 2.83, 3.26, 3.26, 3.26]}, "guest's Bader charge, e": 0.47, "guest's Bader volume, Å³": 13.9, "guest's moment, μB": 0.0, "relaxation volume, Å³": 1.4, "atoms around the guest (x y z from it, Å)": "Mo 2.32 1.02 -1.02; Mo -1.02 1.02 2.32; Mo -1.02 -2.32 -1.02; Mo 0.68 -0.68 -2.65; Mo -2.65 -0.68 0.68; Mo 0.68 2.66 0.68; Mo 2.20 -2.20 -0.98; Mo -0.98 -2.20 2.20; Mo 2.20 0.98 2.20"}, "the highest saddle, in r²SCAN": {"on a hop in which": "an atom of Mo moves 2.64 Å and the guest moves 1.05 Å", "guest's nearest atoms' distances, Å": {"Mo": [2.75, 2.75, 2.77, 2.87, 2.9, 2.9, 3.01, 3.02, 3.06, 3.14, 3.14, 3.3, 3.31, 3.32]}, "guest's Bader charge, e": 0.42, "guest's Bader volume, Å³": 12.7, "guest's moment, μB": 0.0, "relaxation volume, Å³": 1.4, "atoms around the guest (x y z from it, Å)": "Mo -1.46 -1.50 1.78; Mo -1.46 1.78 -1.50; Mo 1.79 -1.50 -1.49; Mo -1.45 1.75 1.75; Mo 1.78 1.75 -1.49; Mo 1.78 -1.48 1.75; Mo -0.96 -2.01 -2.02; Mo 1.76 1.73 1.73; Mo -3.06 0.14 0.14; Mo 0.22 0.17 -3.12; Mo 0.21 -3.13 0.18; Mo 0.17 0.14 3.30; Mo 0.17 3.30 0.14; Mo 3.32 0.12 0.12"}, "path": {"about": "Energies here are r²SCAN's with the quicker settings, over form A, which is the lowest with the final ones. These hops can be repeated without end, and each round advances the guest by 0.91 Å along [1 1 -1] on average.", "forms": {"A": {"energy, eV": 0.0, "form": "The guest lies off the sites, 1.08 Å from the nearest. Empty sites: Mo (1.1 Å from the guest), Mo (1.6 Å from the guest)."}, "B": {"energy, eV": 1.34, "form": "The guest is on a site of Mo, 0.03 Å from its centre. Empty site: Mo (4.4 Å from the guest)."}}, "hops": [{"from": "A", "to": "B", "in which": "an atom of Mo moves 2.64 Å and the guest moves 1.05 Å", "top, eV": 2.13}, {"from": "B", "to": "A", "in which": "an atom of Mo moves 2.64 Å and the guest moves 1.05 Å", "top, eV": 2.13}, {"from": "A", "to": "A", "in which": "the guest moves 0.57 Å", "top, eV": 0.0}]}, "run_times": ["r²SCAN relaxation of the perfect supercell, in our DFT code (108 atoms): 127 s on 16 vCPUs (AMD EPYC).", "r²SCAN single points at the full cutoff, on the fine mesh with a search for lower electronic states, and on the coarse mesh, in our DFT code, 2 runs (107 to 108 atoms): 882 to 1,016 s each on 16 vCPUs (AMD EPYC).", "single points in PBEsol, RPBE, optB86b-vdW, in our DFT code, 2 runs (107 to 108 atoms): 163 to 174 s each on 8 vCPUs (AMD EPYC).", "relaxations of a reference crystal or molecule in each functional, in our DFT code, 4 runs (1 to 2 atoms): 5 to 15 s each on 8 vCPUs (AMD EPYC).", "a search for forms and paths with the learned potential PET-OMat-S 1.0, which only proposes structures (107 atoms): 213 s on 8 vCPUs (Intel Xeon).", "a stretch of the search for the lowest path, which is many r²SCAN relaxations and elastic bands, in our DFT code (107 atoms): 51 s on one H100.", "r²SCAN single points at the full cutoff, on the fine mesh with a search for lower electronic states, and on the coarse mesh, in our DFT code, 3 runs (107 to 108 atoms): 42 to 46 s each on one H100.", "single points in PBEsol, RPBE, optB86b-vdW, in our DFT code, 2 runs (107 to 108 atoms): 10 to 17 s each on one H100.", "a search for single sites' forms with the learned potential PET-OMat-S 1.0, which only proposes structures, 2 runs (107 to 108 atoms): 34 to 127 s each on 4 vCPUs (AMD EPYC, Intel Xeon).", "r²SCAN relaxations of one site, in our DFT code, 2 runs (107 to 108 atoms): 147 to 197 s each on 8 vCPUs (AMD EPYC, AMD EPYC 9755)."]}